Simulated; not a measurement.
{"formula": "Ni2SnBi", "space_group": "Pmmn", "property": "Mössbauer parameters", "of": {"nucleus": "119Sn"}, "method": {"name": "r²SCAN", "program": "dft", "known_error": "In our tests its isomer shifts missed 27 measured ones by 0.12 mm/s on average, and its splittings were typically a quarter off, and too large for tin(II)."}, "notes": ["The parameters are for atoms at rest. Velocities are for the γ ray of 23.87 keV. The splitting has the sign of eQVzz, for the excited level's tabulated quadrupole moment Q of −132 mb (Stone, IAEA, INDC(NDS)-0833, 2021).", "The isomer shift is against CaSnO₃ or SnO₂, from the density at the nucleus by a straight line that is fitted to the measured shifts of 27 sites. How well it ranks similar crystals hasn't been tested.", "Spin–orbit coupling is left out, which can move the gradients at and beside Sn and Bi. In our tests it moved some heavy elements' by next to nothing, and Bi's in Bi₂Se₃ by over half."], "structure": {"origin_choice": 2, "cell": {"a": 4.028, "b": 5.115, "c": 7}, "sites": [["Ni", "4e", 0.25, 0.5054, 0.2416], ["Sn", "2a", 0.25, 0.25, 0.9217], ["Bi", "2b", 0.25, 0.75, 0.5891]], "relaxed_in": "r²SCAN", "starting_structure": "a guess, made by putting other elements into another crystal's structure, and relaxing or resizing it with learned potentials"}, "values": {"sites": {"Sn": {"isomer_shift_mm_per_s": 1.84, "quadrupole_splitting_mm_per_s": -0.81, "Vzz_1e21_V_per_m2": 9.82, "asymmetry": 0.02, "Vzz_axis": "along b"}}}, "ground_state": {"method": "r²SCAN", "program": "dft", "energy_above_hull_meV_per_atom": 42, "magnetic_order": "none"}, "notes_on_the_results": {"notes": ["By Löwdin's projections, Sn's valence shell holds 1.54 s and 2.77 p electrons, of which the p orbital along the axis of Vzz holds 0.85 electrons, and the two across it 0.96 each on average. These counts move charge from anions to cations, so they compare only between sites with like neighbours, and to about 0.03 electron. In our tests an imbalance of under 0.2 electron followed the gradient poorly. In a few test crystals an s electron was worth about +3.6 mm/s of shift, and a p electron −0.4."]}, "run_times": {"this_property": ["r²SCAN single point with electric field gradients, 2 runs (8 atoms): 17 s (1,296 k-points) and 35 s (2,560 k-points) on 16 vCPUs (AMD EPYC).", "r²SCAN single point (8 atoms, 630 k-points): 42 s on 4 vCPUs (AMD EPYC).", "Together these used 17 vCPU-minutes."]}}